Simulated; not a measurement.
{"series": "Zr(CH3)Cp2* → ZrCp2* + CH3* (Cp is cyclopentadienyl, C5H5), on the clean faces of conductors", "what_changes": "the face", "about": "These values are gathered from the members' own records, and the series may have further members that aren't given here. A pair of members is compared in the methods that have both. The methods disagree on it if two put it in opposite orders, each by more than any stated margin, and it's otherwise too close to tell if one is within that margin. Signs are counted likewise. A percentage is null where the mean size is within the margin. Agreement between methods doesn't show that they're right.", "quantities": [{"quantity": "the reaction's energy, in eV", "methods_and_checks": ["Plane-wave PAW DFT. rev-vdW-DF2 made the structures and vibrations, from starts that learned potentials proposed, and r²SCAN+rVV10, optB88-vdW and RPBE are single points on those structures. optB88-vdW is close kin to rev-vdW-DF2, so their agreement shows little, and RPBE has no dispersion, so it binds large fragments too weakly. A star marks what is adsorbed. Each fragment is alone in its cell on a clean face, where a film that grows is crowded and rough. Energies are electronic, with no zero-point energy unless they say so. Against 9 binding energies of H, O and small molecules on Ru, Rh and Ir, derived from measurements, the mean absolute error was 0.33 eV (29% of the mean size) in rev-vdW-DF2, 0.49 (43%) in r²SCAN+rVV10, 0.33 (29%) in optB88-vdW and 0.29 (25%) in RPBE. In rev-vdW-DF2, all of them were too strong. RPBE's error is mostly that of NH₃ and two alkanes, which it binds too weakly or not at all. In rev-vdW-DF2, 7 differences between them of over 0.2 eV (0.61 on average) were 25% off, and 100% had the right sign. So rev-vdW-DF2 missed our pass mark (0.2 eV and 25%, with differences under 50% off and 85% right in sign). Trends between faces are barely tested. No measured case had a halogen, a precursor or a large ligand, or was on Mo or a compound. In all 26 whole reactions that were checked against tabulated enthalpies (of metal halides, carbonyls and RuO₄), all four methods put the way from the gaseous precursor to the film too far uphill, by a mean 1.6 to 1.9 eV a molecule (47% to 57% of the mean size). Their spread doesn't show this error, and how it's shared among the steps is unknown."], "members": [{"member": "D0₂₃-ZrAl₃(110)", "rev-vdW-DF2": -0.02, "r²SCAN+rVV10": -0.01, "optB88-vdW": 0.05, "RPBE": 0.08}, {"member": "ZrSi₂(021)", "rev-vdW-DF2": -1.15, "r²SCAN+rVV10": -1.2, "optB88-vdW": -1.13, "RPBE": -1.25}]}, {"quantity": "the barrier, as the rise from the reactants to the highest of them, the top and the products, in eV"}]}